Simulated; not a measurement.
{"formula": "La3Mg2Au2Si4", "space_group": "Immm", "property": "orbital make-up of the electronic states", "method": {"name": "r²SCAN, with Löwdin's projections of the states", "program": "our DFT code", "known_error": "In our tests on 61 crystals, our DFT code and VASP agreed within 0.05 eV on a centre and 1 point on a share nine times in ten, but another choice of orbitals often changes a share by 10 to 60% of itself, and typically moves a centre by 0.1 eV, or by 0.3 for an early metal's d and 0.7 for a metal's p."}, "notes": ["Our DFT code projects the states on free atoms' orbitals, made orthogonal by Löwdin's method, and our own script averages over energy, so counts and shares are approximate.", "A shell's centre is the mean energy of the middle 80% of its filled states, over all its element's atoms, and its marks are the means around their 10% and 90% points. Its count includes its share of the bonds, so a formally empty shell has one too.", "Energies are from the Fermi level, and states are counted down to −12 eV, or −17 for La 5d and Si 3p. A shell may have gaps between its marks, so its centre is a mean and needn't be a level. Weight in a distant band can pull a mark far out, and the centre too.", "Densities of states are of both spins, and are converged to about 5%, except beside narrow peaks and in dips. Those at the Fermi level are averaged over about 0.1 eV, so beside a steep edge they take in its tail.", "The rest of the states lies in shells that aren't named, such as most elements' outer s, or in no orbital, as between the atoms. Most metals' empty p shells aren't projected on, so their neighbours' counts and shares take in part of that weight.", "The d shell of La is wide enough to take in part of the neighbours' states, so its weight in the filled states and at the Fermi level can be too high.", "The f shell of La is empty in the free atom, so its count is mixed in from other states, and its weight in the filled states and at the Fermi level depends much on the projection.", "These states are calculated without spin–orbit coupling, which would split Au 5d."], "values": {"filled_shells": {"La 5d": {"electrons_per_atom": 2.2, "centre_eV": -2.52, "lower_mark_eV": -7.2, "upper_mark_eV": -0.4}, "La 4f": {"electrons_per_atom": 0.2, "centre_eV": -2.03, "lower_mark_eV": -5.8, "upper_mark_eV": -0.4}, "Au 5d": {"electrons_per_atom": 9.5, "centre_eV": -5.56, "lower_mark_eV": -6.6, "upper_mark_eV": -4.2}, "Si 3p": {"electrons_per_atom": 3.4, "centre_eV": -2.69, "lower_mark_eV": -5.9, "upper_mark_eV": -0.9}}, "states_at_the_fermi_level_per_eV_per_atom": 0.4, "mean_states_per_eV_per_atom_in_ranges_from_the_fermi_level": {"−1.5 to 0 eV": 0.44, "−0.3 to 0 eV": 0.3, "0 to 0.3 eV": 0.58, "0 to 1.5 eV": 0.5}, "shares_at_the_fermi_level_percent": {"La 5d": 62, "Si 3p": 13, "Au 5d": 4, "La 4f": 4, "the rest": 17}, "states_at_the_fermi_level_per_eV_per_atom_of_its_element": {"La 5d": 0.91, "La 4f": 0.059, "Au 5d": 0.091, "Si 3p": 0.14}}, "structure": {"cell": {"a": 4.356, "b": 4.361, "c": 26.162}, "sites": [["La", "2a", 0, 0, 0], ["La", "4j", 0.5, 0, 0.3607], ["Mg", "4i", 0, 0, 0.25], ["Au", "4j", 0.5, 0, 0.0911], ["Si", "4i", 0, 0, 0.4543], ["Si", "4j", 0.5, 0, 0.1867]], "relaxed_in": "r²SCAN", "starting_structure": "a calculated one from the Open Quantum Materials Database"}, "ground_state": {"method": "r²SCAN", "program": "our DFT code", "energy_above_hull_meV_per_atom": 25, "magnetic_order": "none"}, "notes_on_the_results": {"notes": ["Within 1.5 eV of the Fermi level the density of states, per eV and atom and averaged over about 0.1 eV, is highest (0.71) at the upper end of that range. Within 1.5 eV of the Fermi level it is lowest (0.26) at +0.55 eV."]}, "run_times": {"this_property": ["Our DFT code, r²SCAN single point with density of states (11 atoms, 8×8×8 k-mesh, 15×15×15 k-mesh for the density of states): 57 s on 16 vCPUs (AMD EPYC)."]}}